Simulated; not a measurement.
{"formula": "La3Pd3Ag", "space_group": "C2/m", "property": "plasma frequency and Fermi velocity", "method": {"name": "r²SCAN", "program": "The DFT code and BoltzTraP2 26.3.1", "known_error": "In our tests on 28 metals, its plasma frequencies missed the measured ones by 13% in the median and were mostly too high, most of all in the magnets Fe and FeSn, at 1.7 and 2.6 times the measured."}, "notes": ["BoltzTraP2 interpolated the bands from 3692 irreducible k-points. The sums over the Fermi surface are at 300 K, without spin–orbit coupling. The plasma frequency is Drude's, unscreened. All electrons are taken to have one mean free path λ, which isn't calculated. Correlations that make electrons heavier are left out."], "structure": {"cell": {"a": 12.249, "b": 4.145, "c": 14.675, "beta": 111.39}, "sites": [["La", "4i", 0.026, 0, 0.3832], ["La", "4i", 0.1029, 0, 0.9239], ["La", "4i", 0.2315, 0, 0.2301], ["Pd", "4i", 0.3762, 0, 0.9226], ["Pd", "4i", 0.3825, 0, 0.4461], ["Pd", "4i", 0.4862, 0, 0.7726], ["Ag", "4i", 0.2701, 0, 0.5907]], "relaxed_in": "r²SCAN", "starting_structure": "a calculated one from the Alexandria database"}, "values": {"plasma_frequency_eV": 2.79, "rms_fermi_velocity_1e5_m_per_s": 3.39, "resistivity_times_mean_free_path_1e-16_ohm_m2": 22.8, "lowest_plasma_frequency_eV": 2.49, "highest_plasma_frequency_eV": 3.0, "resistivity_times_mean_free_path_along_best_axis_1e-16_ohm_m2": 19.9, "resistivity_times_mean_free_path_along_worst_axis_1e-16_ohm_m2": 28.5}, "ground_state": {"method": "r²SCAN", "program": "dft", "energy_above_hull_meV_per_atom": 46, "magnetic_order": "none"}, "notes_on_the_results": {"notes": ["The plasma frequency is 3.00 eV along b, 2.85 at 10° from a and 2.49 at 10° from the normal to the ab plane, with a root mean square of 2.79. On their own k-mesh, these sums have 0.64 states per eV and atom at the Fermi level.", "The resistivity times λ is 19.9 × 10⁻¹⁶ Ω m² along b, 21.6 at 8° from a and 28.5 at 8° from the normal to the ab plane, with a harmonic mean of 22.8."]}, "run_times": {"this_property": ["r²SCAN single point with band energies, 14 runs (14 atoms, 144 k-points): from 37 s (bands at 69 k-points) to 2.5 min (bands at 738 k-points) on 16 vCPUs, summing to 21 min.", "BoltzTraP2, band interpolation and Boltzmann transport, 4 runs (14 atoms, 10 bands): from 3 s (69 irreducible k-points) to 13 s (1,513 irreducible k-points) on 4 vCPUs (AMD EPYC), summing to 23 s.", "BoltzTraP2, band interpolation and Boltzmann transport (14 atoms, 10 bands, 3,692 irreducible k-points): 35 s on 32 vCPUs (AMD EPYC).", "Together these used 6.0 vCPU-hours."]}}